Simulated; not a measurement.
{"formula": "Cu3Ni3Se8", "space_group": "R-3m", "property": "magnetocrystalline anisotropy and orbital moments", "method": {"name": "r²SCAN with spin–orbit coupling, in the projected form, by second variation, summed by tetrahedra, without the spins' canting", "program": "dft", "known_error": "On 20 ferromagnetic metals in our tests, given their measured structures and orders, it had the measured easy direction for 16 and the anisotropy constant within a factor of two for 10, but another order can reverse its sign. r²SCAN has no unique form for spins that can tilt. On 60 random magnets with small cells, in the DFT code but with smearing, older PAW data and coarser k-meshes, the spin–orbit part in its multicollinear form, which we trust less, differed from the projected form's by a median of 21%, and had the other sign for 6."}, "notes": ["The anisotropy is for 0 K, and includes the dipolar energy. We haven't tested the orbital moments against measurements.", "An element's sites are numbered as they come in the structure.", "The remaining notes are on the crystal's structure and ground state.", "Without a U, r²SCAN can turn an insulating sulfide or selenide with moments into a metal, as r²SCAN did GaV₄S₈ in our tests, though most such metals had no gap in HSE06 either.", "r²SCAN can give a metal moments that are too large, or that the real one lacks, and can choose the wrong order."], "structure": {"cell": {"a": 7.142, "c": 17.574}, "sites": [["Cu", "3a", 0, 0, 0], ["Cu", "6c", 0, 0, 0.3759], ["Ni", "9d", 0.5, 0, 0.5], ["Se", "6c", 0, 0, 0.2397], ["Se", "18h", 0.1546, 0.8454, 0.0892]], "relaxed_in": "r²SCAN", "starting_structure": "a calculated one from the Alexandria database"}, "values": {"anisotropy_constant_MJ_per_m3": 0.15, "anisotropy_energy_meV_per_magnetic_atom": 0.08, "easy_axis": "c", "direction_is_clear_of_the_k_point_error": true, "spin_magnetisation_T": 0.08, "orbital_moments_μB": {"spins along c": {"Cu1": 0.003, "Cu2": 0.002, "Ni": 0.033}, "spins along a": {"Cu1": 0.003, "Cu2": 0.002, "Ni": 0.034}}}, "ground_state": {"method": "r²SCAN", "program": "dft", "energy_above_hull_meV_per_atom": 26, "magnetic_order": "ferromagnetic"}, "notes_on_the_results": {"notes": ["Spin–orbit coupling is added to the collinear state by second variation. In r²SCAN the spin moments within atomic spheres are Cu1 0.03, Ni 0.58 μB.", "The easy axis is c. Spins at right angles to it, along a, cost 0.080 meV per magnetic atom more, so K = 0.148 MJ/m³, to within about 0.017 from the k-points and how they are summed.", "In meV per magnetic atom, the energy along a less that along c is made of +0.070 from spin–orbit coupling in second variation with smearing, +0.010 from removing the smearing and −0.001 from the dipolar fields between the atoms (without a sample's shape). Half the change in each element's spin–orbit energy is Cu +0.000, Ni −0.014, Se +0.086. That splits what two elements cause together equally between them, and would add up to the first part if second order were exact.", "Orbital moments are means over a site's atoms, projected on orthogonalised (Löwdin) atomic orbitals, in second variation, and positive where parallel to the atom's spin.", "The anisotropy field 2|K|/M would be 4.7 T and the hardness 5.45, but no field, magnetic hardness or energy product is given as a value where μ₀M is under 0.2 T.", "The dipolar part is summed over the spin density of the run without spin–orbit coupling. It leaves out each atom's field on itself, taking an atom to be all the points that lie nearest to it.", "In its projected form, r²SCAN sees the spin density only along the direction that is being tested, so a tilt of the spins away from that direction has no exchange field. Symmetry lets the spins cant when they lie along some of these directions. The projected form leaves out the energy of that canting, which can exceed the whole anisotropy, and reverse its sign.", "The finest k-mesh has 1,568 points. The directions' energies are summed on it by tetrahedra, which have no smearing but converge more slowly with the k-mesh. The density, the spin and orbital moments and the elements' shares have a Gaussian smearing of 0.1 eV. The PAW data and the cutoff, of 528 eV, are the defaults of the DFT code."]}, "run_times": {"this_property": ["r²SCAN single point (14 atoms, 196 k-points, spin-polarised): 22 s on 8 vCPUs (Intel Xeon).", "NumPy and SciPy, dipolar sum over the spin density: 5 s on 8 vCPUs (Intel Xeon).", "r²SCAN single point with force-theorem magnetic anisotropy, continued from the converged state (14 atoms, 196 k-points, 1,568-point k-mesh for the non-self-consistent bands, spin-polarised): 3.2 min on 8 vCPUs (Intel Xeon).", "Together these used 30 vCPU-minutes."]}}